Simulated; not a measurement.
{"formula": "Rb2U3WO12", "space_group": "C2/m", "property": "altermagnetism and spin splitting", "method": {"name": "r²SCAN+U (U = 1 eV on uranium and 3 eV on W)", "program": "dft", "known_error": "Its classing of a given order agreed with a second analysis for all 137 antiferromagnets in our tests, so it is as sure as the calculated order and structure."}, "notes": ["The values leave out spin–orbit coupling.", "The remaining notes are on the crystal's structure and ground state.", "The moments on uranium are the spins alone, without the orbital moment, which opposes the spin and is usually as large or larger. The real moments on uranium, and their order, may be quite different, or they may vanish.", "In our tests on UO₂, CeO₂ and CeF₃, the gap in r²SCAN+U was about 1 to 3 eV too narrow (against the measured gaps in Chen and Kaltsoyannis, J. Phys. Chem. C 126, 11426, 2022; Lukens et al., Chemical Science, 2023; and Itoh et al., Journal of Luminescence, 2009).", "With spin–orbit coupling a gap in r²SCAN+U is usually too narrow, so it needn't be nearer the real one than the gap without.", "r²SCAN+U can choose the wrong magnetic order, or give one to a crystal that really has none.", "With a U, an order of the d orbitals can distort a crystal far more than it really does."], "caution": "Some of these results are doubtful; see the notes after them.", "values": {"is_altermagnet": false, "largest_spin_moment_within_a_sphere_μB": 0.9, "best_other_order_less_best_altermagnet_meV_per_magnetic_atom": -0.3}, "structure": {"cell": {"a": 13.2, "b": 7.8, "c": 7.732, "beta": 123.62}, "sites": [["Rb", "4i", 0.3862, 0, 0.1597], ["U", "2a", 0, 0, 0], ["U", "4f", 0.25, 0.25, 0.5], ["W", "2c", 0, 0, 0.5], ["O", "4i", 0.0543, 0, 0.7859], ["O", "4i", 0.3249, 0, 0.5638], ["O", "8j", 0.1165, 0.1757, 0.5608], ["O", "8j", 0.1256, 0.1869, 0.1711]], "relaxed_in": "r²SCAN+U (U = 1 eV on uranium and 3 eV on W)", "starting_structure": "a calculated one from the Alexandria database"}, "ground_state": {"method": "r²SCAN+U", "program": "dft", "energy_above_hull_meV_per_atom": 47, "magnetic_order": "antiferromagnetic"}, "notes_on_the_results": {"notes": ["In the calculated order, spins are opposed in all of the U2–U2 pairs at 3.90 Å. An element's sites are numbered as they come in the structure. The real crystal's pattern can be another.", "It isn't an altermagnet, since a translation takes one spin's atoms to the other's, which makes the two spins' bands the same at every k-point. Of the orders that were searched, the best altermagnet lies within 0.5 meV per magnetic atom of it, which is too close to rank. That compares the best order of each sort on the structure and k-points of the search's rougher runs, and so leaves out what each gains by relaxing.", "The remaining notes are on the crystal's structure and ground state.", "The crystal's relaxation began in space group R-3m with 18 atoms in the primitive cell, and didn't keep that symmetry.", "The ground state's band edges weren't searched for again with spin–orbit coupling, so its gap with that may be too wide."]}}